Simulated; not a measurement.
{"formula": "Ca3AsBr2Cl", "space_group": "P4/mmm", "property": "band gap", "method": {"name": "HSE06, without phonons or spin–orbit coupling, but for the values that name the coupling", "program": "dft", "known_error": "In our tests on 150 semiconductors to which it gave 1 to 4 eV, HSE06 missed the measured gap by 0.3 eV on average, and was up to about 1 eV too narrow in ionic ones."}, "notes": ["In our tests on 16 gaps under 4 eV, HSE06 with the coupling was 0.2 eV narrower than measured on average, and it can be 1 eV narrower in an ionic crystal."], "values": {"band_gap_eV": 2.51, "gap_type": "direct", "valence_top_at": "Γ", "conduction_bottom_at": "Γ", "least_direct_gap_eV": 2.51, "band_gap_with_spin_orbit_eV": 2.44}, "structure": {"cell": {"a": 5.798, "c": 5.905}, "sites": [["Ca", "1a", 0, 0, 0], ["Ca", "2e", 0, 0.5, 0.5], ["As", "1b", 0, 0, 0.5], ["Br", "2f", 0, 0.5, 0], ["Cl", "1d", 0.5, 0.5, 0.5]], "relaxed_in": "r²SCAN+rVV10", "starting_structure": "a calculated one from the Open Quantum Materials Database"}, "ground_state": {"method": "r²SCAN+rVV10", "program": "dft", "energy_above_hull_meV_per_atom": 6, "band_gap_eV": 1.97, "magnetic_order": "none"}, "notes_on_the_results": {"notes": ["The gap with spin–orbit coupling is HSE06's, less the 0.07 eV that the coupling takes from the gap in r²SCAN on this structure."]}, "run_times": {"this_property": ["HSE06 single point with band energies (7 atoms, 54 k-points, bands at 2 k-points): 8 s on 16 vCPUs (AMD EPYC).", "r²SCAN single point, 2 runs (7 atoms): 4 s (200 k-points) and 5 s (48 k-points) on 4 vCPUs (AMD EPYC).", "r²SCAN single point with band energies, 2 runs (7 atoms, 48 k-points): 5 s (bands at 3 k-points) and 10 s (bands at 54 k-points) on 4 vCPUs (AMD EPYC).", "r²SCAN+SOC single point with band energies (7 atoms, 48 k-points, with a search for the band edges over many further k-points): 5 s on 16 vCPUs (AMD EPYC).", "Together these used 5.1 vCPU-minutes.", "Of these, the runs added for a study of the band edges with spin–orbit coupling (methods run: r²SCAN, r²SCAN+SOC) used 2.9 vCPU-minutes.", "A calculation may also rest on runs that weren't added for it."]}}